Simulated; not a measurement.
{"formula": "Lu2Te3", "space_group": "Fddd", "property": "effective masses", "method": {"name": "r²SCAN+rVV10 without spin–orbit coupling or phonons, as the bare bands' conductivity masses, averaged over each edge's carriers at 300 K", "program": "The DFT code and BoltzTraP2 26.3.1", "known_error": "In our tests against HSE06 with spin–orbit coupling, r²SCAN's mean masses were 8% off for the electrons of 12 semiconductors and 13% off for the holes of nine, which were mostly too light."}, "notes": ["A carrier's mass is the harmonic mean over directions.", "The distance to the next band is the least at one k-point, among the states within 0.1 eV of the edge.", "Spin–orbit coupling on its heavy atoms can change the masses markedly.", "The remaining notes are on the crystal's structure and ground state.", "The ground state's band edges weren't searched for again with spin–orbit coupling, so its gap with that may be too wide. The ground state's two gaps alone don't show whether spin–orbit coupling has inverted the bands.", "Without spin–orbit coupling, a narrow gap in r²SCAN+rVV10 of a compound of Sb, Te, Hg or Tl can be too wide as well as too narrow.", "With spin–orbit coupling a gap in r²SCAN+rVV10 is usually too narrow, unless the bands are inverted, so it needn't be nearer the real one than the gap without."], "structure": {"origin_choice": 2, "cell": {"a": 8.504, "b": 12.015, "c": 25.457}, "sites": [["Lu", "16g", 0.125, 0.125, 0.0424], ["Lu", "16g", 0.125, 0.125, 0.3751], ["Te", "16e", 0.3784, 0.125, 0.125], ["Te", "32h", 0.1247, 0.3754, 0.2082]], "relaxed_in": "r²SCAN+rVV10", "starting_structure": "a calculated one from the Materials Project"}, "values": {"electron_mass_mₑ": 0.31, "electron_masses_by_direction_mₑ": {"along a": 0.29, "along c": 0.3, "along b": 0.36}, "electron_density_of_states_mass_mₑ": 0.79, "effective_density_of_conduction_states_at_300_K_per_cm3": 1.8e+19, "conduction_bottom_at": "Γ", "distance_to_the_next_conduction_band_eV": 0.0, "hole_mass_mₑ": 0.43, "hole_masses_by_direction_mₑ": {"along a": 0.43, "along b": 0.43, "along c": 0.44}, "hole_density_of_states_mass_mₑ": 0.82, "effective_density_of_valence_states_at_300_K_per_cm3": 1.8e+19, "valence_top_at": "Γ", "distance_to_the_next_valence_band_eV": 0.0}, "ground_state": {"method": "r²SCAN+rVV10", "program": "dft", "energy_above_hull_meV_per_atom": 0, "magnetic_order": "none"}, "notes_on_the_results": {"notes": ["Three bands meet at the valence top, to within 5 meV."]}, "run_times": {"this_property": ["r²SCAN+rVV10 single point with band energies, 6 runs (20 atoms, 48 k-points): from 21 s (bands at 26 k-points) to 3.2 min (bands at 320 k-points) on 16 vCPUs (AMD EPYC), summing to 9.4 min.", "BoltzTraP2, band interpolation and Boltzmann transport (20 atoms, 7 bands, 621 irreducible k-points): 9 s on 4 vCPUs (AMD EPYC).", "Together these used 2.5 vCPU-hours."]}}